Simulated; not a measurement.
{"formula": "Cs2GaAlSe4", "space_group": "C2", "property": "Bader charges", "method": {"name": "r²SCAN+rVV10, with Bader's analysis of the density", "program": "our DFT code", "known_error": "In our tests on over 100 crystals, our DFT code's and VASP's mean charges of an element differed by 0.01 e in the median, and by about 0.3 e at most, in perchlorates, where our DFT code's match a calculation with all the electrons."}, "notes": ["A Bader charge is not an oxidation state: in a salt it's usually smaller, and in an alloy it also counts how the atoms share the space.", "Our own script averages the atoms' charges, and gives any maximum of the density on a bond between two like atoms of a non-metal or metalloid to those atoms.", "The remaining notes are on the crystal's structure and ground state.", "The gap in r²SCAN+rVV10 is typically 20 to 30% too narrow, by our tests."], "structure": {"cell": {"a": 7.607, "b": 12.534, "c": 6.09, "beta": 113.55}, "sites": [["Cs", "2a", 0, 0, 0], ["Cs", "2b", 0, 0.283, 0.5], ["Ga", "2a", 0, 0.6388, 0], ["Al", "2b", 0, 0.6442, 0.5], ["Se", "4c", 0.1876, 0.5361, 0.3503], ["Se", "4c", 0.1865, 0.7476, 0.8455]], "relaxed_in": "r²SCAN+rVV10", "starting_structure": "a calculated one from the Open Quantum Materials Database"}, "values": {"mean_charges_e": {"Cs": 0.82, "Ga": 1.06, "Al": 2.23, "Se": -1.23}, "mean_basin_volumes_Å3": {"Cs": 39.6, "Ga": 14.0, "Al": 6.0, "Se": 41.7}}, "ground_state": {"method": "r²SCAN+rVV10", "program": "our DFT code", "energy_above_hull_meV_per_atom": 14, "magnetic_order": "none"}, "run_times": {"this_property": ["Our DFT code, r²SCAN+rVV10 single point with Bader charges (8 atoms, 150 k-points): 59 s on 4 vCPUs (Intel Xeon)."]}}